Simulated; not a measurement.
{"material": "amorphous Hf₈₃Ta₁₇ oxide", "family": "amorphous high-κ oxides", "design": {"base": "Hf", "second": "Ta", "second_percent": 17, "third": null, "third_percent": 0, "fourth": null, "fourth_percent": 0, "nitrogen": 0}, "nominal_atomic_percent": {"Hf": 26.9, "O": 67.59, "Ta": 5.51}, "method": "One cell of this glass, which learned potentials quenched from the melt and DFT then relaxed. One cell's values scatter about the glass's. Springs kept the hot anions from pairing. So fast a quench leaves more disorder than a real glass has, and the composition may really crystallise or unmix. VASP then calculated the cells in r²SCAN+rVV10 at one k-point, without spin. A cell counts as relaxed if no force is over 0.15 eV/Å. A learned potential proposes how the ions follow a strain or a field, and directions in which it slides are pinned. That can leave one cell's modulus a fifth too high. The moduli are Voigt's averages, an upper bound. Neighbours are counted within 1.32 times the cation's usual distance to its three nearest anions, and their means are over the cations. The mean bond length averages each kind of bond's median. The formation energy is from the elements' crystals and molecules, whose runs had their own cutoff and k-meshes, with no correction. The electrons' responses are plain r²SCAN's. The spectrum is of independent electrons on a finer mesh, with the empty bands raised by HSE06's shift. Tauc's line is fitted where α is 30,000 to 200,000 per cm, and no gap is given where it ends well below the cells' lowest transitions. The index is at 633 nm, from ε∞ in a finite field, with that spectrum's dispersion.", "check_against_measurements": {"summary": "Against measurements on dense films and bulk glasses of oxides and oxynitrides, this method's mean error, and its root-mean-square error in a change, were: density 1% low and 5% (45 cases); Young's modulus 18% low and 21% (29 cases); index 1% high and 3% (34 cases); dielectric constant κ 3% low and 37% (76 cases); Tauc gap 13% low and 23% (31 cases, and 1 with no value). Over amorphous materials of all sorts, they were 1% high and 2% for 50 bond lengths, and 1% high and 13% for 53 coordination numbers. No formation energy or thermal conductivity was compared.", "properties": {"density": {"bar": "met", "least_change_taken_as_resolved": "12%"}, "Young's modulus": {"bar": "missed, with an error in a change of 21% (23% among films), against a bar of 11% and 64% for predicting no change", "least_change_taken_as_resolved": "26%"}, "refractive index": {"bar": "missed, with an error in a change of 4.1% among films, against a bar of 3.5% and 19% for predicting no change", "least_change_taken_as_resolved": "7%"}, "dielectric constant κ": {"bar": "missed, with an error in a change of 37% (45% among films), against a bar of 15% and 90% for predicting no change", "least_change_taken_as_resolved": "57%"}, "Tauc gap": {"bar": "missed, with an error in a change of 23%, against a bar of 9% and 39% for predicting no change", "least_change_taken_as_resolved": "26%"}, "mean bond length": {"bar": "missed, with an error in a change of 2.7% among films, against a bar of 2% and 22% for predicting no change", "least_change_taken_as_resolved": "4%"}, "mean coordination number": {"bar": "missed, with an error in a change of 13% (15% among films), against a bar of 10% and 69% for predicting no change", "least_change_taken_as_resolved": "17%"}}}, "atoms_in_the_cell": {"Hf": 28, "O": 66, "Ta": 4}, "density_g_per_cm3": 8.981, "youngs_modulus_gpa": 126.366, "mean_coordination": 6.312, "mean_bond_length_angstrom": 2.082, "formation_energy_ev_per_atom": -3.616, "static_dielectric_constant": 16.431, "refractive_index": 2.068, "tauc_gap_ev": 5.297, "bulk_modulus_gpa": 104.682, "shear_modulus_gpa": 48.647, "electronic_dielectric_constant": 4.149, "hse06_gap_between_levels_at_gamma_ev": 4.838, "failures": [], "structure_from_the_learned_potential": {"cubic_cell_side_angstrom": 10.83, "positions_angstrom": {"Hf": [[8.208, 10.306, 8.919], [4.178, 8.287, 5.477], [6.355, 0.825, 1.336], [5.675, 1.469, 8.687], [2.521, 3.683, 8.549], [0.554, 9.088, 6.891], [8.254, 4.45, 8.679], [1.816, 5.935, 6.003], [3.427, 0.346, 3.128], [3.461, 9.116, 8.612], [0.494, 10.109, 9.792], [5.017, 2.677, 4.824], [9.016, 9.735, 1.226], [3.282, 0.7, 10.674], [8.851, 2.303, 2.805], [0.87, 2.448, 1.191], [10.705, 10.82, 4.275], [2.894, 0.821, 6.679], [8.354, 1.715, 6.054], [1.67, 8.26, 1.794], [0.041, 3.331, 6.252], [7.325, 7.129, 7.161], [5.943, 3.766, 0.3], [0.43, 6.157, 9.336], [7.85, 4.944, 4.833], [9.735, 7.689, 4.37], [10.62, 5.481, 2.069], [2.762, 5.15, 0.567]], "O": [[3.182, 6.68, 4.733], [2.628, 7.848, 6.991], [10.488, 1.43, 5.745], [8.579, 0.82, 4.274], [6.888, 9.672, 1.928], [4.104, 9.909, 6.718], [4.469, 9.53, 3.837], [10.778, 1.41, 2.734], [1.851, 10.385, 8.068], [0.483, 8.077, 8.797], [9.899, 3.584, 1.607], [6.9, 0.471, 10.159], [1.505, 10.349, 5.543], [0.238, 7.227, 5.914], [0.981, 6.382, 0.51], [3.663, 4.116, 4.397], [5.316, 7.259, 3.57], [9.694, 9.307, 3.098], [3.453, 4.966, 7.121], [8.331, 5.267, 6.76], [5.023, 1.955, 0.078], [1.485, 4.222, 1.95], [7.912, 7.176, 5.204], [6.305, 5.534, 8.261], [2.885, 6.274, 2.278], [1.758, 3.612, 10.403], [0.842, 4.895, 7.651], [1.228, 1.066, 10.494], [1.715, 2.508, 7.08], [8.396, 0.746, 1.664], [9.581, 0.031, 10.438], [0.137, 9.051, 0.714], [5.313, 7.155, 6.669], [5.321, 1.449, 3.266], [3.466, 1.91, 8.882], [1.753, 9.931, 2.915], [7.394, 5.048, 10.683], [9.239, 6.792, 1.109], [6.754, 3.092, 9.229], [7.058, 2.822, 1.713], [3.664, 8.262, 1.322], [6.234, 7.293, 0.989], [4.368, 4.531, 9.772], [8.439, 6.682, 8.946], [2.487, 9.606, 10.394], [4.765, 1.831, 6.725], [4.541, 10.577, 1.394], [0.5, 7.163, 3.082], [4.563, 4.617, 1.579], [2.679, 1.604, 1.684], [6.074, 4.73, 3.911], [9.176, 3.382, 4.635], [7.328, 0.817, 7.559], [4.6, 10.593, 9.251], [0.842, 4.609, 4.973], [7.404, 8.939, 7.758], [9.211, 5.764, 3.549], [8.086, 8.808, 10.455], [4.582, 7.599, 9.305], [10.087, 10.204, 8.069], [9.937, 4.729, 9.687], [3.178, 1.453, 4.767], [9.893, 9.395, 5.549], [9.244, 3.002, 7.479], [6.888, 3.011, 5.598], [2.483, 5.892, 9.374]], "Ta": [[7.817, 6.921, 10.813], [4.301, 5.544, 3.373], [4.518, 5.991, 8.388], [5.281, 8.588, 2.128]]}}, "structure_relaxed_by_dft": {"cubic_cell_side_angstrom": 10.781, "positions_angstrom": {"Hf": [[8.15, 10.27, 8.892], [4.195, 8.262, 5.466], [6.314, 0.832, 1.334], [5.622, 1.463, 8.64], [2.496, 3.695, 8.494], [0.559, 9.052, 6.851], [8.263, 4.367, 8.677], [1.816, 5.911, 5.965], [3.402, 0.357, 3.112], [3.402, 9.085, 8.589], [0.467, 10.094, 9.739], [4.983, 2.701, 4.792], [8.96, 9.682, 1.216], [3.251, 0.729, 10.624], [8.803, 2.293, 2.791], [0.85, 2.456, 1.162], [10.66, 10.756, 4.227], [2.878, 0.836, 6.641], [8.32, 1.67, 6.03], [1.666, 8.214, 1.734], [0.021, 3.32, 6.199], [7.343, 7.06, 7.165], [5.916, 3.774, 0.297], [0.343, 6.136, 9.28], [7.794, 4.904, 4.821], [9.682, 7.643, 4.35], [10.608, 5.449, 2.103], [2.753, 5.162, 0.539]], "O": [[3.167, 6.696, 4.703], [2.641, 7.821, 6.943], [10.465, 1.412, 5.699], [8.551, 0.793, 4.249], [6.856, 9.613, 1.878], [4.102, 9.874, 6.705], [4.438, 9.472, 3.799], [10.72, 1.38, 2.692], [1.827, 10.376, 8.027], [0.572, 8.078, 8.756], [9.855, 3.573, 1.616], [6.848, 0.477, 10.123], [1.524, 10.291, 5.498], [0.224, 7.188, 5.904], [0.949, 6.362, 0.491], [3.584, 4.126, 4.403], [5.311, 7.213, 3.533], [9.623, 9.254, 3.08], [3.454, 4.955, 7.086], [8.284, 5.169, 6.75], [4.985, 1.973, 0.09], [1.495, 4.207, 1.939], [7.871, 7.103, 5.202], [6.352, 5.617, 8.389], [2.814, 6.268, 2.272], [1.804, 3.593, 10.369], [0.813, 4.889, 7.592], [1.209, 1.101, 10.413], [1.71, 2.519, 7.023], [8.338, 0.741, 1.667], [9.508, 0.068, 10.396], [0.113, 9.011, 0.69], [5.32, 7.071, 6.646], [5.288, 1.447, 3.247], [3.449, 1.919, 8.825], [1.747, 9.876, 2.873], [7.461, 4.97, 10.669], [9.189, 6.782, 1.159], [6.7, 3.086, 9.177], [7.02, 2.824, 1.715], [3.666, 8.163, 1.224], [6.225, 7.229, 0.966], [4.355, 4.544, 9.734], [8.64, 6.598, 8.904], [2.443, 9.592, 10.373], [4.742, 1.849, 6.684], [4.506, 10.513, 1.384], [0.495, 7.158, 3.071], [4.535, 4.63, 1.572], [2.651, 1.603, 1.677], [5.994, 4.664, 3.927], [9.136, 3.345, 4.636], [7.255, 0.785, 7.514], [4.559, 10.549, 9.226], [0.819, 4.614, 4.914], [7.341, 8.855, 7.781], [9.175, 5.709, 3.554], [8.069, 8.745, 10.382], [4.53, 7.588, 9.291], [10.012, 10.146, 8.021], [9.961, 4.576, 9.685], [3.155, 1.474, 4.734], [9.848, 9.352, 5.517], [9.21, 2.924, 7.463], [6.867, 2.978, 5.566], [2.436, 5.869, 9.297]], "Ta": [[7.813, 6.861, 10.756], [4.246, 5.538, 3.36], [4.511, 5.999, 8.356], [5.242, 8.551, 2.088]]}}, "run_times": ["melt and quench on the learned potential PET-MAD-S 1.6, 4 runs (102 atoms): 4,979 to 10,414 s each on 4 vCPUs (AMD EPYC).", "r²SCAN+rVV10 relaxation in VASP, 6 runs (98 to 102 atoms): 305 to 1,358 s each on 16 vCPUs (AMD EPYC, Intel Xeon).", "r²SCAN response to a field in VASP, 4 runs (98 to 102 atoms): 807 to 1,181 s each on 16 vCPUs (Intel Xeon).", "r²SCAN+rVV10 force constants in VASP, 4 runs (98 to 102 atoms): 514 to 886 s each on 16 vCPUs (AMD EPYC, Intel Xeon).", "r²SCAN+rVV10 elastic constants in VASP, 6 runs (98 to 102 atoms): 824 to 1,423 s each on 16 vCPUs (AMD EPYC, Intel Xeon).", "HSE06 levels in VASP, 4 runs (98 to 102 atoms): 230 to 293 s each on 16 vCPUs (AMD EPYC, Intel Xeon).", "r²SCAN optical spectrum in VASP, 4 runs (98 to 102 atoms): 495 to 1,131 s each on 16 vCPUs (AMD EPYC, Intel Xeon).", "melt and quench on the learned potential PET-MAD-S 1.6 (with VASP's single points, to correct its pressure), 2 runs (98 to 99 atoms): 6,592 to 7,093 s each on 4 vCPUs (AMD EPYC)."]}